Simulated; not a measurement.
{"material": "amorphous Sb₄₇S₃₇Te₁₆", "family": "selector and phase-change alloys", "design": {"base": "Sb", "second": "S", "second_percent": 37, "third": "Te", "third_percent": 16, "fourth": null, "fourth_percent": 0}, "nominal_atomic_percent": {"S": 37.0, "Sb": 47.0, "Te": 16.0}, "method": "One cell of this glass, which learned potentials quenched from the melt and DFT then relaxed. One cell's values scatter about the glass's. The melts were cooled under a load, which was chosen to bring six trial glasses near their measured densities. So fast a quench leaves more disorder than a real glass has, and the composition may really crystallise or unmix. VASP then calculated the cells in r²SCAN+rVV10 at one k-point, without spin. A cell counts as relaxed if no force is over 0.15 eV/Å. A learned potential proposes how the ions follow a strain or a field, and directions in which it slides are pinned. That can leave one cell's modulus a fifth too high. The moduli are Voigt's averages, an upper bound. Neighbours are counted within 0.4 Å of the sum of their covalent radii but not across four-membered rings, and their means are over the atoms. The mean bond length averages each kind of bond's median. The formation energy is from the elements' crystals and molecules, whose runs had their own cutoff and k-meshes, with no correction. The electrons' responses are plain r²SCAN's. The spectrum is of independent electrons on a finer mesh, with the empty bands raised by HSE06's shift. Tauc's line is fitted where α is 100,000 to 400,000 per cm. The index is at 1550 nm, from that spectrum alone. The index leaves out the defects' absorption, below the Tauc gap or under 0.25 eV in r²SCAN. A nearly gapless cell's index can be a fifth from the others'.", "check_against_measurements": {"summary": "Against measurements on chalcogenide films and glasses, this method's mean error, and its root-mean-square error in a change, were: density 3% low and 4% (32 cases, and 1 with no value); Young's modulus 14% low and 20% (32 cases); index 7% high and 11% (18 cases); dielectric constant κ 4% high and 24% (8 cases, and 2 with no value); Tauc gap 22% low and 29% (27 cases). Over amorphous materials of all sorts, they were 1% high and 2% for 50 bond lengths, and 1% high and 13% for 53 coordination numbers. Between like materials the Tauc gap did no better than predicting no change. There were too few cases to judge dielectric constant κ. No formation energy or thermal conductivity was compared.", "properties": {"density": {"bar": "met", "least_change_taken_as_resolved": "10%"}, "Young's modulus": {"bar": "missed, with an error in a change of 20%, against a bar of 13% and 44% for predicting no change", "least_change_taken_as_resolved": "22%"}, "refractive index": {"bar": "missed, with an error in a change of 11%, against a bar of 3.5% and 22% for predicting no change", "least_change_taken_as_resolved": "13%"}, "mean bond length": {"bar": "missed, with an error in a change of 2.7% among films, against a bar of 2% and 22% for predicting no change", "least_change_taken_as_resolved": "4%"}, "mean coordination number": {"bar": "missed, with an error in a change of 13% (15% among films), against a bar of 10% and 69% for predicting no change", "least_change_taken_as_resolved": "17%"}}, "failed": {"Tauc gap, between like materials": "an error in a change of 29%, against a bar of 9% and 24% for predicting no change"}}, "atoms_in_the_cell": {"S": 36, "Sb": 46, "Te": 16}, "density_g_per_cm3": 4.905, "youngs_modulus_gpa": 20.994, "mean_coordination": 2.531, "mean_bond_length_angstrom": 2.655, "formation_energy_ev_per_atom": -0.101, "refractive_index": 3.699, "tauc_gap_ev": 0.916, "bulk_modulus_gpa": 18.342, "shear_modulus_gpa": 8.018, "hse06_gap_between_levels_at_gamma_ev": 0.693, "failures": ["It gave no response to a field. Its Born charges missed their sum rule by over 0.1 e an atom, as a stalled run's can, and it is left out."], "structure_from_the_learned_potential": {"cubic_cell_side_angstrom": 14.332, "positions_angstrom": {"S": [[14.094, 0.792, 3.747], [12.501, 5.399, 0.633], [5.709, 3.877, 2.622], [9.064, 10.389, 1.669], [10.136, 11.62, 12.782], [10.851, 9.599, 4.431], [10.542, 0.901, 11.652], [13.491, 11.942, 5.566], [3.3, 0.503, 3.747], [3.339, 10.704, 3.103], [8.091, 3.099, 9.313], [6.884, 5.948, 7.471], [6.522, 13.402, 3.932], [3.253, 5.597, 0.541], [11.311, 8.334, 13.541], [1.851, 2.817, 6.322], [7.842, 8.548, 12.686], [13.351, 2.908, 12.739], [10.098, 12.403, 6.819], [2.607, 10.128, 6.7], [5.02, 8.752, 0.581], [9.141, 1.087, 6.156], [1.744, 0.862, 11.545], [4.609, 12.999, 0.557], [0.392, 8.12, 12.234], [4.793, 1.299, 9.711], [1.207, 8.817, 9.127], [3.945, 6.914, 8.297], [9.228, 6.325, 5.017], [7.107, 13.669, 11.426], [12.212, 10.495, 9.727], [10.833, 13.084, 3.289], [3.658, 5.776, 5.135], [0.814, 11.92, 11.361], [2.228, 13.759, 8.151], [0.085, 8.925, 4.157]], "Sb": [[3.671, 7.423, 2.138], [1.987, 7.739, 7.005], [13.706, 2.124, 1.707], [5.837, 0.408, 1.791], [8.141, 10.976, 9.557], [4.429, 10.891, 5.328], [10.328, 13.714, 9.63], [8.781, 4.151, 0.809], [12.123, 3.158, 6.506], [12.052, 3.802, 9.333], [8.616, 0.108, 0.862], [11.542, 7.218, 1.989], [9.936, 9.399, 11.747], [3.571, 11.9, 9.631], [14.21, 11.816, 9.071], [0.223, 4.683, 6.35], [13.553, 7.625, 9.997], [0.484, 7.924, 1.963], [7.975, 0.788, 8.333], [11.943, 6.083, 12.678], [1.519, 3.082, 12.613], [2.918, 3.564, 4.229], [7.839, 1.379, 12.702], [3.108, 7.094, 10.595], [1.43, 13.298, 3.302], [2.394, 1.584, 9.205], [6.686, 8.488, 10.525], [8.993, 4.801, 6.941], [11.409, 10.196, 7.101], [10.595, 6.318, 8.932], [5.846, 4.16, 8.829], [11.38, 5.341, 4.319], [9.143, 11.419, 3.955], [4.612, 13.977, 11.555], [1.838, 13.672, 0.441], [13.725, 10.307, 12.728], [11.768, 13.791, 5.555], [2.182, 2.162, 0.941], [12.978, 0.545, 12.067], [12.864, 10.793, 3.472], [4.785, 14.03, 5.558], [7.974, 2.823, 4.896], [8.092, 11.773, 14.162], [5.575, 10.666, 2.035], [5.614, 4.825, 0.338], [5.788, 6.082, 3.843]], "Te": [[0.332, 4.958, 9.621], [9.611, 4.561, 12.444], [10.554, 3.016, 2.8], [8.696, 6.839, 1.51], [5.57, 5.674, 11.345], [5.398, 2.485, 6.069], [6.423, 9.137, 4.536], [13.035, 13.876, 0.408], [5.067, 2.275, 13.509], [5.957, 11.9, 8.053], [12.4, 7.239, 7.003], [0.322, 4.767, 3.418], [12.939, 0.104, 8.592], [4.295, 9.559, 11.552], [1.13, 10.387, 0.625], [8.894, 9.046, 7.67]]}}, "structure_relaxed_by_dft": {"cubic_cell_side_angstrom": 14.387, "positions_angstrom": {"S": [[14.073, 0.669, 3.599], [12.369, 5.476, 0.843], [5.453, 3.984, 2.588], [9.146, 10.467, 1.708], [10.144, 11.764, 12.889], [10.901, 9.699, 4.564], [10.58, 1.17, 11.508], [13.473, 12.039, 5.471], [3.091, 0.264, 3.733], [3.47, 10.411, 3.142], [8.056, 3.189, 9.481], [7.062, 6.045, 7.578], [6.392, 13.197, 3.878], [2.959, 5.551, 0.285], [11.45, 8.452, 13.749], [1.639, 2.69, 6.352], [7.902, 8.661, 12.77], [13.424, 3.023, 12.716], [10.016, 12.563, 6.718], [2.762, 10.041, 6.644], [4.75, 8.227, 0.659], [9.106, 1.508, 6.14], [1.743, 0.916, 11.53], [4.457, 13.092, 0.564], [0.398, 8.256, 12.311], [4.905, 1.392, 9.893], [1.381, 8.916, 9.281], [4.153, 7.084, 8.571], [9.363, 6.372, 5.254], [7.113, 13.752, 11.531], [12.439, 10.518, 9.967], [10.722, 13.143, 3.281], [4.086, 5.267, 5.653], [0.977, 12.038, 11.332], [2.378, 13.918, 8.212], [0.086, 9.024, 3.897]], "Sb": [[3.144, 7.141, 2.224], [2.161, 7.759, 7.235], [13.665, 2.086, 1.615], [5.689, 0.376, 1.913], [8.252, 11.151, 9.607], [4.762, 10.473, 5.275], [10.4, 13.955, 9.578], [8.625, 4.215, 0.837], [12.34, 3.333, 6.333], [12.288, 3.976, 9.18], [8.5, 0.145, 0.933], [11.311, 7.393, 1.969], [10.035, 9.498, 11.941], [3.671, 12.068, 9.538], [14.322, 11.842, 9.078], [0.386, 4.813, 6.234], [13.694, 7.802, 10.056], [0.472, 8.199, 1.564], [7.999, 0.942, 8.271], [12.051, 6.149, 12.898], [1.546, 3.113, 12.634], [3.061, 3.342, 4.424], [7.761, 1.438, 12.809], [3.25, 7.305, 10.859], [1.249, 13.201, 2.979], [2.554, 1.727, 9.293], [6.795, 8.752, 10.541], [9.183, 4.821, 7.202], [11.442, 10.385, 7.068], [10.817, 6.498, 8.931], [5.873, 4.324, 8.926], [11.371, 5.38, 4.341], [9.085, 11.462, 4.064], [4.63, 14.028, 11.606], [1.996, 13.802, 0.239], [13.911, 10.55, 12.716], [11.725, 13.897, 5.45], [2.109, 2.189, 0.928], [12.956, 0.66, 12.061], [12.87, 10.855, 3.398], [4.497, 13.617, 5.455], [7.356, 2.34, 4.522], [8.103, 11.826, 14.292], [5.583, 10.178, 1.886], [5.369, 4.944, 0.244], [6.335, 5.277, 4.569]], "Te": [[0.462, 5.114, 9.603], [9.664, 4.684, 12.647], [10.232, 3.127, 2.933], [8.546, 6.895, 1.658], [5.681, 5.722, 11.441], [5.213, 1.839, 6.341], [6.747, 8.748, 4.116], [12.817, 14.056, 0.321], [5.033, 2.259, 13.685], [6.098, 12.014, 8.007], [12.576, 7.485, 6.96], [0.678, 4.842, 3.373], [13.037, 0.075, 8.542], [4.476, 9.796, 11.703], [1.503, 10.531, 0.397], [8.95, 9.174, 7.711]]}}, "run_times": ["melt and quench on a learned NEP in LAMMPS, and an anneal on PET-MAD-S 1.6, 6 runs (98 to 102 atoms): 748 to 1,058 s each on 4 vCPUs (AMD EPYC, Intel Xeon).", "r²SCAN+rVV10 relaxation in VASP, 6 runs (98 to 102 atoms): 539 to 2,358 s each on 16 vCPUs (AMD EPYC, Intel Xeon).", "r²SCAN response to a field in VASP, with no result: 7,113 s on 16 vCPUs (AMD EPYC).", "r²SCAN+rVV10 elastic constants in VASP, 6 runs (98 to 102 atoms): 625 to 1,442 s each on 16 vCPUs (AMD EPYC, Intel Xeon).", "HSE06 levels in VASP, 4 runs (98 to 102 atoms): 174 to 241 s each on 16 vCPUs (AMD EPYC, Intel Xeon).", "r²SCAN optical spectrum in VASP, 4 runs (98 to 102 atoms): 667 to 800 s each on 16 vCPUs (AMD EPYC, Intel Xeon).", "r²SCAN response to a field in VASP, 3 runs (98 to 102 atoms): 2,632 to 14,976 s each on 16 vCPUs (AMD EPYC, Intel Xeon).", "r²SCAN+rVV10 force constants in VASP (102 atoms): 779 s on 16 vCPUs (AMD EPYC)."]}